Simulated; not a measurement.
{"formula": "Fe2NiPd6", "space_group": "Fmmm", "property": "plasma frequency and Fermi velocity", "method": {"name": "r²SCAN", "program": "The DFT code and BoltzTraP2 26.3.1", "known_error": "In our tests on 28 metals, its plasma frequencies missed the measured ones by 13% in the median and were mostly too high, most of all in the magnets Fe and FeSn, at 1.7 and 2.6 times the measured."}, "notes": ["BoltzTraP2 interpolated the bands from 259 irreducible k-points. The sums over the Fermi surface are at 300 K, without spin–orbit coupling. The plasma frequency is Drude's, unscreened. All electrons are taken to have one mean free path λ, which isn't calculated. Correlations that make electrons heavier are left out.", "These are the figures of the magnetic order that is given, and can change much with that order.", "The remaining notes are on the crystal's structure and ground state.", "r²SCAN can give a metal moments that are too large, or that the real one lacks, and can choose the wrong order."], "structure": {"cell": {"a": 3.915, "b": 10.901, "c": 11.785}, "sites": [["Fe", "8i", 0, 0, 0.3429], ["Ni", "4a", 0, 0, 0], ["Pd", "8h", 0, 0.3398, 0], ["Pd", "16m", 0, 0.1543, 0.1684]], "relaxed_in": "r²SCAN", "starting_structure": "a calculated one from the Alexandria database"}, "values": {"plasma_frequency_eV": 5.59, "rms_fermi_velocity_1e5_m_per_s": 5.8, "resistivity_times_mean_free_path_1e-16_ohm_m2": 11.9, "lowest_plasma_frequency_eV": 5.43, "highest_plasma_frequency_eV": 5.76, "resistivity_times_mean_free_path_along_best_axis_1e-16_ohm_m2": 11.1, "resistivity_times_mean_free_path_along_worst_axis_1e-16_ohm_m2": 13.7, "spin_polarisation_of_current_percent": 60}, "ground_state": {"method": "r²SCAN", "program": "dft", "energy_above_hull_meV_per_atom": 0, "magnetic_order": "ferromagnetic"}, "notes_on_the_results": {"notes": ["The plasma frequency is 5.76 eV along c, 5.57 along a and 5.43 along b, with a root mean square of 5.59.", "The resistivity times λ is 11.1 × 10⁻¹⁶ Ω m² along a, 11.2 along c and 13.7 along b, with a harmonic mean of 11.9.", "The mean plasma frequency is 5.01 eV for the majority spin and 2.49 eV for the minority spin, which add in squares. In these sums the two spins have 0.12 and 0.38 states per eV and atom, with root-mean-square velocities of 10.5 and 2.97 × 10⁵ m/s. With one relaxation time, the current's spin polarisation is 60%, in favour of the majority spin."]}, "run_times": {"this_property": ["r²SCAN single point with band energies, 3 runs (9 atoms, 648 k-points, spin-polarised): from 20 s (bands at 121 k-points) to 47 s (bands at 320 k-points) on 16 vCPUs (AMD EPYC), summing to 97 s.", "BoltzTraP2, band interpolation and Boltzmann transport, 2 runs (9 atoms, 13 bands): 24 s (121 irreducible k-points) and 25 s (259 irreducible k-points) on 4 vCPUs (AMD EPYC).", "Together these used 29 vCPU-minutes."]}}